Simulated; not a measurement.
{"formula": "Sc4BSeS2", "space_group": "I-4m2", "property": "Bader charges", "method": {"name": "r²SCAN, with Bader's analysis of the density", "program": "our DFT code", "known_error": "In our tests on over 100 crystals, our DFT code's and VASP's mean charges of an element differed by 0.01 e in the median, and by about 0.3 e at most, in perchlorates, where our DFT code's match a calculation with all the electrons."}, "notes": ["Sites are numbered by element in the order of the structure's list, and are given only where an element's atoms differ by 0.05 e or more.", "A Bader charge is not an oxidation state: in a salt it's usually smaller, and in an alloy it also counts how the atoms share the space.", "Our own script averages the atoms' charges, and gives any maximum of the density on a bond between two like atoms of a non-metal or metalloid to those atoms.", "Electrons between the atoms, as in an electride, count as an atom's unless the density has a maximum there."], "structure": {"cell": {"a": 5.208, "c": 10.54}, "sites": [["Sc", "4e", 0, 0, 0.2242], ["Sc", "4f", 0, 0.5, 0.5048], ["B", "2a", 0, 0, 0], ["Se", "2c", 0, 0.5, 0.25], ["S", "2b", 0, 0, 0.5], ["S", "2d", 0, 0.5, 0.75]], "relaxed_in": "r²SCAN", "starting_structure": "a calculated one from the Alexandria database"}, "values": {"mean_charges_e": {"Sc": 1.65, "B": -2.12, "Se": -1.46, "S": -1.51}, "charges_of_unlike_sites_e": {"Sc1": 1.62, "Sc2": 1.68, "S1": -1.49, "S2": -1.54}, "mean_basin_volumes_Å3": {"Sc": 10.8, "B": 23.1, "Se": 26.5, "S": 25.0}}, "ground_state": {"method": "r²SCAN", "program": "our DFT code", "energy_above_hull_meV_per_atom": 83, "magnetic_order": "none"}, "run_times": {"this_property": ["Our DFT code, r²SCAN single point with Bader charges (8 atoms, 600 k-points): 13 s on 4 vCPUs (AMD EPYC)."]}}